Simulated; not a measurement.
{"formula": "PaAs", "space_group": "Fm-3m", "property": "electron–phonon coupling and superconductivity", "method": {"name": "Harmonic phonons and their coupling to the electrons by linear response in PBEsol, with spin–orbit coupling, and then the isotropic Eliashberg equations, with an assumed μ* of 0.13, the conventional value (arXiv:cond-mat/9604124), which we take at the phonons' root mean square energy", "program": "dft", "known_error": "In our tests on 11 heavy superconductors it gave 0.4 to 3.4 times the measured transition temperatures, and typically 0.8 times, but no crystal in those tests has f electrons among its bands."}, "notes": ["The mesh of phonons stands for a supercell 16 Å wide. The electrons' smearing of 0.4 eV, with which the phonons were calculated, can hide a weak charge-density wave. For the sums over the Fermi surface, the phonons and their coupling were interpolated onto a much denser mesh.", "PBEsol treats the f electrons of Pa as ordinary band electrons, which is wrong where they are nearly localised. Their repulsion, which is left out, makes them heavier, and can break pairs or bind them without phonons, so the real heat capacity and transition may be quite different.", "A transition temperature of zero means that none was found down to 0.1 K.", "It's in PBEsol since we don't run r²SCAN's linear response with spin–orbit coupling.", "The remaining notes are on the crystal's structure and ground state.", "Few compounds of Pa have been made, so a missing competing phase is likelier than usual.", "DFT can miss strong correlation in the 5f bands of protactinium, so the real states at the Fermi level may be quite different."], "caution": "Some of these results are doubtful; see the notes after them.", "structure": {"cell": {"a": 5.782}, "sites": [["Pa", "4a", 0, 0, 0], ["As", "4b", 0.5, 0.5, 0.5]], "relaxed_in": "r²SCAN", "starting_structure": "a calculated one from the Materials Project"}, "values": {"electron_phonon_coupling_lambda": 0.09, "lambda_by_the_element_that_moves": {"Pa": 0.06, "As": 0.02}, "three_lowest_branches_share_of_lambda_percent": 81, "most_strongly_coupled_share_of_the_zone_that_gives_half_of_lambda_percent": 32, "superconducting_temperature_K": 0.0, "superconducting_temperature_at_other_mu_star_K": {"0.10": 0, "0.16": 0}, "superconducting_temperature_anisotropic_K": 0.0, "sommerfeld_coefficient_with_phonon_enhancement_mJ_per_K2_per_mol_of_formula_units": 7.3, "states_of_both_spins_at_fermi_level_per_eV_per_atom": 1.43, "plasma_energy_eV": 2.5, "root_mean_square_fermi_speed_1e6_m_per_s": 0.19, "coupling_weighted_logarithmic_mean_phonon_energy_meV": 11, "coupling_weighted_root_mean_square_phonon_energy_meV": 15, "lambda_times_mean_square_phonon_energy_meV2": 19, "phonon_energy_below_which_half_of_lambda_lies_meV": 12, "highest_phonon_energy_meV": 27}, "ground_state": {"method": "r²SCAN", "program": "dft", "energy_above_hull_meV_per_atom": 0, "magnetic_order": "none"}, "notes_on_the_results": {"notes": ["The values aren't for the structure given, but for the one to which it relaxes again in PBEsol without spin–orbit coupling, where its volume is 3.1% smaller.", "With an eighth of the points on the mesh for the Fermi surface, λ comes out within 1%. The density of states on the mesh for the Fermi surface is 9% above the converged one, so λ is probably about as much too high. The figure that is given for the states at the Fermi level is the converged one, and not the mesh's. There were 2 runs, in which the phonons' mesh, the k-points and the Fermi surface's mesh stood for supercells of the following widths. At 16, 49 and 121 Å, the Fermi surface wasn't well resolved, and λ was 0.086. The run at 16, 49 and 162 Å gave this result. The phonons' own mesh wasn't refined."]}, "run_times": {"this_property": ["PBEsol single point (2 atoms, 6×6×6 k-mesh): 4 s on 4 vCPUs (Intel Xeon).", "PBEsol relaxation, 2 runs (2 atoms, 4 steps): 8 s (17×17×17 k-mesh) and 9 s (12×12×12 k-mesh) on 4 vCPUs (Intel Xeon).", "PBEsol+SOC DFPT electron–phonon coupling with its ground state, Boltzmann resistivity and Eliashberg equations, 2 runs (2 atoms, 12×12×12 k-mesh, 4×4×4 q-mesh): 4.6 min (30×30×30 fine k- and q-mesh) and 6.0 min (40×40×40 fine k- and q-mesh) on 60 vCPUs (Intel Xeon).", "Together these used 11 vCPU-hours."]}}